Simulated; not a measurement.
{"step": "CH3NH2* → CH3NH* + H*", "face": "ε-TaN(10-11)", "about": "Part of a network of reactions for the thermal atomic layer deposition of TaN on itself. The slab was cut from the crystal at rev-vdW-DF2's lattice (a = 5.210, c = 2.913 Å), and is 9.2 Å thick, with its lowest 58% of atoms held and N outermost. In rev-vdW-DF2 it had the lowest surface energy of 12 endings with the film's own formula, of 4 low-index faces that aren't polar, each in its smallest cell. In rev-vdW-DF2's tests of this slab with Cl, CO and an adatom, a finer k-mesh than the energies' moved an energy of adsorption by up to 0.02 eV (0.7%), a wider cell (where the site was the same) by 0.006 eV (0.3%), and more held layers by 0.03 eV (1.1%), where the percentages are of those energies' mean size. Vibrations are taken on a rigid slab, so by the reduced mass the stretch of a bond to one of its N, other than H's, can be a quarter or more too low. The film is taken to be this form of the crystal, though it may grow in another, or be amorphous.", "method": "Plane-wave PAW DFT in our DFT code. rev-vdW-DF2 made the structures and vibrations, from starts that learned potentials proposed, and r²SCAN+rVV10, optB88-vdW and RPBE are single points on those structures. optB88-vdW is close kin to rev-vdW-DF2, so their agreement shows little, and RPBE has no dispersion, so it binds large fragments too weakly. A star marks what is adsorbed. Each fragment is alone in its cell on a clean face, where a film that grows is crowded and rough. Energies are electronic, with no zero-point energy unless they say so. The slab is Ta48N48, with its lowest 56 atoms held, in a cell of 1.12 nm² by 25 Å, with a dipole correction. Its k-mesh is 2×2 shifted for structures and 3×3 shifted for energies, which are extrapolated from a Gaussian smearing of 0.2 eV. Each energy had a search for lower electronic states. rev-vdW-DF2's also tested for a magnet, and the other methods have spin only where it found one. Wavenumbers are with the slab held still, so by the reduced mass the stretch of a bond to one of its atoms is too low, by up to about half where that atom is much the lighter. Reactants and products are each at their lowest found, and apart, from runs that aren't among those timed here. Free molecules and solids were relaxed in rev-vdW-DF2 too, in cells and meshes of their own, and each method has one cutoff for them and the slab. Atoms count as bonded within 1.22 times the sum of their covalent radii plus 0.1 Å, and hollows of different stacking aren't told apart.", "search": "The learned potential PET-MAD began 18 scans and 40 guesses with the bonds half made, and refined the lowest, which it also tried at 24 other places. Another learned potential climbed from 32 copies of the lowest tops. DFT tried 4 of the lowest paths, and a lower one may exist. Moves between sites and conformers are taken to be faster than the step. One calculator jumped between all these structures, which is the likely cause of any warning on its trajectory's energy.", "known_errors": ["Against 15 barriers of small molecules on Ru, Rh, Ir and NiAl, derived from measurements (three are those of functionals that match molecular beams, one of them RPBE), the mean absolute error was 0.41 eV (46% of the mean size) in rev-vdW-DF2, 0.50 (55%) in r²SCAN+rVV10, 0.35 (39%) in optB88-vdW and 0.16 (18%) in RPBE. On average rev-vdW-DF2 put the 7 from the gas 0.56 eV (77%) too low, the 5 splittings on the surface 0.29 eV (31%) too low and the 3 recombinations 0.28 eV (22%) too high. In rev-vdW-DF2, 29 differences between them of over 0.2 eV (0.87 on average) were 58% off, and 86% had the right sign. So rev-vdW-DF2 missed our pass mark (0.2 eV and 25%, with differences under 50% off and 85% right in sign). RPBE met it. Trends between faces are barely tested. No measured case had a halogen, a precursor or a large ligand, or was on Mo or a silicide.", "A random 162 steps were searched again on PET-MAD alone, about three times as hard and from another seed. In rev-vdW-DF2 its top was over 0.1 eV lower (about 14% of a typical barrier) in 24, and that much higher in 11. Only 10 of the lower ones were converged saddles that lead to the products, and those were at most 0.5 eV lower.", "As a test of the program alone, VASP made r²SCAN+rVV10 single points on the same structures for 1099 steps of smaller fragments without spin. Its barriers differed from our DFT code's by a mean 0.004 eV (0.6% of their mean size), and by at most 0.03."], "outcome": "The top is a saddle that was converged on DFT's forces, with a negative curvature along its mode. DFT relaxations from its two sides gave the structures before and after it. Those could stop at 0.05 eV/Å, so either may be a shelf and no true minimum.", "top_above_the_reactants_eV": {"rev-vdW-DF2": 0.83, "r²SCAN+rVV10": 0.87, "optB88-vdW": 0.86, "RPBE": 0.89, "range": "0.06 eV, 7% of their mean size (0.04 eV without RPBE)"}, "top_above_the_free_molecule_eV": {"rev-vdW-DF2": -1.06, "r²SCAN+rVV10": -1.17, "optB88-vdW": -1.08, "RPBE": -0.37, "range": "0.80 eV, 87% of their mean size (0.11 eV without RPBE)", "signs": "agree"}, "reaction_energy_eV": {"rev-vdW-DF2": -1.13, "r²SCAN+rVV10": -1.19, "optB88-vdW": -1.16, "RPBE": -0.92, "range": "0.27 eV, 25% of their mean size (0.06 eV without RPBE)", "signs": "agree"}, "rates": {"about": "By transition-state theory, at kT/h over the highest in free energy of the top and the two sides, with no tunnelling, diffusion or count of equivalent paths. Where two fragments meet, a constant is per site, and is to be multiplied by both coverages. The adsorbate's atoms vibrate harmonically on a rigid slab, with imaginary modes and those under 50 cm⁻¹ raised to that, which understates the entropy of what is loosely bound.", "°C": [200, 300, 400], "forward": {"rev-vdW-DF2_zero_point_change_to_the_top_eV": -0.2, "rev-vdW-DF2_prefactor_over_the_top_at_300_°C_per_s": "3.3e+12", "log10_rate_constant_per_s": {"rev-vdW-DF2": [5.8, 7.0, 7.9], "r²SCAN+rVV10": [5.3, 6.6, 7.6], "optB88-vdW": [5.5, 6.8, 7.7], "RPBE": [5.2, 6.5, 7.4], "range": [0.6, 0.5, 0.5], "range_without_RPBE": [0.5, 0.4, 0.3]}}, "backward": {"rev-vdW-DF2_zero_point_change_to_the_top_eV": -0.06, "rev-vdW-DF2_prefactor_over_the_top_at_300_°C_per_s": "2.3e+13", "log10_rate_constant_per_s": {"rev-vdW-DF2": [-6.8, -3.2, -0.7], "r²SCAN+rVV10": [-8.0, -4.2, -1.5], "optB88-vdW": [-7.5, -3.8, -1.2], "RPBE": [-5.3, -1.9, 0.4], "range": [2.7, 2.3, 1.9], "range_without_RPBE": [1.2, 1.0, 0.8]}}, "from_the_gas": {"about": "Of an ideal gas that is trapped at every collision, and then either leaves or takes this step, on 15 sites a nm².", "collisions_per_site_and_s_at_10_Pa": [14000.0, 13000.0, 12000.0], "log10_chance_per_collision": {"rev-vdW-DF2": [0.0, 0.0, 0.0], "r²SCAN+rVV10": [0.0, 0.0, 0.0], "optB88-vdW": [0.0, 0.0, 0.0], "RPBE": [0.0, -0.2, -0.5], "range": [0.0, 0.2, 0.5], "range_without_RPBE": [0.0, 0.0, 0.0]}}}, "in_rev-vdW-DF2": {"apart": {"CH3NH2*": "N to 1 Ta", "CH3NH*": "N to 2 Ta", "H*": "H to 2 Ta"}, "along_the_path": {"before": {"eV_against_the_top_on_the_structures_mesh": -0.78, "parting_N5–H7_Å": 1.03, "bonded": "N to 1 Ta"}, "top": {"eV_against_the_top_on_the_structures_mesh": 0.0, "parting_N5–H7_Å": 1.39, "bonded": "N to 1 Ta; H to 1 Ta"}, "after": {"eV_against_the_top_on_the_structures_mesh": -1.73, "parting_N5–H7_Å": 2.37, "bonded": "N to 2 Ta; H to 2 Ta"}}, "at_the_top": {"bonds_to_the_slab_Å": {"N5–Ta(s)": [2.13], "H7–Ta(s)": [1.96]}, "own_bonds_Å": {"C1–H2": 1.1, "C1–H3": 1.1, "C1–H4": 1.11, "C1–N5": 1.46, "N5–H6": 1.02}, "bader_charge_e": -0.38, "bader_charges_e": {"C1": 0.34, "H2": 0.01, "H3": 0.03, "H4": -0.01, "N5": -1.1, "H6": 0.38, "H7": -0.03}, "work_function_eV": {"clean": 4.28, "with_it": 3.77}, "d_band_centre_of_the_bonded_atoms_when_clean_eV": 0.78, "largest_move_of_a_slab_atom_Å": 0.1, "wavenumbers_cm-1": "1302i 73 100 175 210 241 436 559 971 1056 1083 1105 1290 1394 1413 1444 1561 2826 2955 3001 3424", "structure_Å": "C1 0.00 0.00 2.34; H2 0.36 -0.22 3.35; H3 -0.99 0.48 2.39; H4 -0.14 -0.96 1.80; N5 0.95 0.81 1.60; H6 1.60 1.32 2.20; H7 1.71 -0.05 0.82; Ta(s) 1.14 1.31 -0.47"}}, "notes": ["No barrier was sought between the gas and its adsorbed state."], "run_times": ["a search for a fragment's poses with the learned potential PET-MAD (103 atoms): 182 s on 16 vCPUs (AMD EPYC).", "a search for a step's saddles with the learned potential PET-MAD (103 atoms): 890 s on 16 vCPUs (AMD EPYC).", "rev-vdW-DF2 search for a saddle and its ends in our DFT code, with the learned potential PET-MAD choosing the steps, 2 runs (103 atoms): 1,084 to 1,367 s each on 16 vCPUs (AMD EPYC, Intel Xeon).", "rev-vdW-DF2 relaxation of a slab in our DFT code (96 atoms): 72 s on 16 vCPUs (AMD EPYC).", "rev-vdW-DF2 single point on a slab in our DFT code, with a search for lower electronic states, 3 runs (96 to 103 atoms): 51 to 1,071 s each on 16 vCPUs (Intel Xeon).", "r²SCAN+rVV10 single point on a slab in our DFT code, with a search for lower electronic states, 2 runs (96 to 103 atoms): 514 to 571 s each on 16 vCPUs (Intel Xeon).", "optB88-vdW single point on a slab in our DFT code, with a search for lower electronic states, 2 runs (96 to 103 atoms): 78 to 186 s each on 16 vCPUs (AMD EPYC, Intel Xeon).", "RPBE single point on a slab in our DFT code, with a search for lower electronic states, 2 runs (96 to 103 atoms): 97 to 153 s each on 16 vCPUs (Intel Xeon).", "searches for saddles and their ends with a learned potential, and not DFT (103 atoms): 24 s on one shared H100.", "rev-vdW-DF2 force constants of an adsorbate by finite differences in our DFT code, 2 runs (103 atoms): 450 to 1,097 s each on 16 vCPUs (AMD EPYC, Intel Xeon)."]}